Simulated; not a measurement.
{"material": "amorphous SiO₂/largely crystalline HfO₂ with an oxide layer of 50% Ca and 50% V", "family": "dipole layers between amorphous silica and largely crystalline hafnia", "design": {"dopant": "V", "codopant": "Ca", "share": 50}, "added_cations_1e14_per_cm2": {"Ca": 3.63, "V": 3.63}, "method": "Learned potentials made this structure. NEP89 quenched the two films, and PET-MAD relaxed them, and then, with every mass set to 25 u, melted the middle of the stack at 5000 K, held it at 3200 K for 4.5 ps, cooled it to 1400 K in 9 ps and then to 100 K, and relaxed it. r²SCAN at 500 eV (PAW, Γ point, dipole correction) then relaxed it for up to 12 steps, towards 0.12 eV/Å. Atoms tagged 0 stayed where the potentials put them, and those tagged 2 moved as one body. The undoped stacks' and crystalline oxides' values were calculated beforehand in the DFT code, with the same PAW files. A threshold shift is the vacuum step of a blank, which is the same stack with a layer of HfO₂, less this stack's.", "check_against_measurements": "This method missed its check: for six elements, differences between mean shifts were 0.32 V off, where 0.25 was allowed and predicting no change gives 0.44. That supports a large change's direction, and not its size. The other quantities are unchecked. No measured shift was compared for Ca. No measured shift was compared for V.", "limits": "There is no silicon channel, gate metal or fixed charge, and the layer was put at the interface by hand. The potentials have no explicit long-range electrostatics. PET-MAD's energies favour large dipoles more than r²SCAN's do, so it probably exaggerates differences between layers. The slab's free faces can set its gap. The melt's height is fixed by an assumed volume for each oxide, which the added thickness mostly repeats.", "note": "This is one small glass. Its step scatters from glass to glass by 0.6 to 1.2 V, depending on the layer, so only the mean of many is a prediction. A state's shares are as the DFT code divides it among the atoms, and another division would give other shares.", "zero_of_the_shifts": "The blank only adds HfO₂ to HfO₂, which should shift nothing, yet its vacuum step lies 0.26 ± 0.05 V from that of the stack with no layer, for an unknown cause. So the zero of these shifts is unsure by about that much, and those from the blank were mostly more negative than the measured ones.", "threshold_shift_of_all_cells_V": {"mean": -0.454, "standard_error": 0.074, "cells": 126, "mean_from_the_stack_with_no_layer": -0.197}, "r2SCAN": {"vacuum_step_hafnia_less_silica_eV": -1.043, "slab_gap_eV": 2.273, "highest_filled_state_shares": {"Si": 0.0, "O": 0.92, "Hf": 0.04, "Ca": 0.03, "V": 0.01}, "lowest_empty_state_shares": {"Si": 0.0, "O": 0.26, "Hf": 0.02, "Ca": 0.01, "V": 0.71}, "threshold_shift_V": -0.562, "largest_force_left_eV_per_angstrom": 0.06, "dopants": {"Ca": {"effective_coordination_number": 4.7, "oxygen_bond_angstrom": 2.31, "share_of_its_oxygens_on_Si": 0.47, "share_of_its_oxygens_on_Hf": 0.41}, "V": {"effective_coordination_number": 3.81, "oxygen_bond_angstrom": 1.721, "share_of_its_oxygens_on_Si": 0.25, "share_of_its_oxygens_on_Hf": 0.5}}, "Si_O_Si_bridges": 44, "oxygens_on_one_Si": 8, "O_O_bonds": 0}, "structure_from_the_learned_potentials": {"cell_angstrom": [10.5, 10.5, 30.0], "elements": "Si Si O O Si O O Si O Si Si Si O O O O Si Si O O O O Si O O O O O Si O Si O O O O O Si O Si O Si O O O O O O O O O Si O Si Si Si Si O Si O O O O O Si Si O O O O O O Si O Hf O Hf O O O O O O O O O Hf O Hf Hf O O O O O O Hf Hf O Hf Hf O O O O O O Hf Hf O Hf Hf Hf O O Hf O Hf O O Hf O Hf O O Hf Hf O Hf O O O O O O Hf O O O O Hf O Hf O O O O Ca O O O V V Ca O O O V Ca O V O O O O Ca O", "tags": "0110000100011010001011010101101001010110101110000001011100011110110101012221211111212112122112121111211222211121222122222222121122211122112211111111111111111111111111", "positions_angstrom": [[4.136, 7.156, 6.646], [6.58, 9.898, 11.728], [7.589, 2.875, 11.485], [8.192, 3.64, 8.964], [0.783, 10.255, 6.298], [3.46, 0.611, 9.33], [5.888, 6.121, 8.864], [4.566, 7.88, 12.201], [10.328, 5.417, 8.242], [1.398, 2.364, 6.791], [1.23, 7.497, 6.217], [6.381, 6.573, 14.492], [7.549, 8.843, 11.011], [1.045, 3.868, 6.367], [2.573, 2.853, 10.299], [9.166, 0.664, 9.163], [3.33, 0.616, 7.722], [4.938, 7.411, 9.261], [5.328, 7.299, 13.478], [4.761, 0.127, 7.183], [9.012, 8.576, 18.097], [7.275, 5.491, 13.616], [5.347, 4.935, 7.842], [6.283, 0.781, 10.922], [4.253, 4.158, 8.751], [7.354, 7.638, 15.297], [7.31, 9.97, 7.399], [1.434, 6.652, 10.129], [9.06, 8.195, 11.192], [4.71, 5.647, 6.526], [8.663, 3.593, 10.523], [0.608, 2.029, 8.172], [0.932, 1.259, 5.662], [1.079, 0.698, 10.374], [3.703, 7.352, 8.204], [3.294, 5.167, 11.149], [5.804, 9.42, 7.467], [5.028, 3.202, 11.083], [8.742, 5.612, 12.842], [8.168, 1.87, 7.017], [10.46, 1.532, 9.569], [9.794, 10.191, 6.894], [7.164, 10.263, 13.209], [5.058, 9.377, 12.001], [2.921, 7.7, 12.199], [0.265, 6.257, 5.773], [1.03, 7.616, 7.846], [5.348, 8.243, 6.399], [2.071, 10.156, 7.316], [5.714, 8.797, 8.971], [7.937, 3.423, 7.39], [10.045, 2.763, 10.521], [8.584, 0.428, 7.641], [2.612, 1.247, 10.542], [3.799, 3.891, 10.286], [2.226, 6.334, 11.475], [6.418, 3.913, 7.214], [10.377, 4.962, 6.68], [2.784, 7.264, 5.789], [4.864, 7.137, 10.818], [10.12, 9.266, 11.589], [8.878, 4.961, 11.343], [7.492, 1.527, 15.176], [0.256, 6.779, 9.011], [6.155, 2.216, 11.657], [8.916, 7.164, 12.47], [2.973, 2.084, 7.093], [9.474, 7.437, 9.762], [0.846, 8.879, 5.446], [9.75, 4.932, 13.934], [8.918, 4.305, 6.436], [6.418, 0.75, 14.258], [3.529, 0.28, 24.489], [10.149, 7.278, 23.026], [6.015, 2.028, 22.726], [8.784, 5.7, 20.34], [6.013, 5.527, 22.733], [4.953, 3.802, 17.408], [4.697, 7.266, 20.929], [9.649, 3.706, 20.804], [2.056, 5.459, 15.181], [1.77, 2.093, 18.818], [0.764, 9.026, 22.734], [4.689, 0.39, 20.947], [0.761, 5.529, 22.739], [5.851, 0.358, 19.297], [7.542, 10.389, 20.177], [2.236, 2.029, 24.118], [5.812, 7.26, 19.202], [8.777, 3.777, 24.494], [8.738, 2.033, 22.53], [5.11, 0.237, 15.006], [9.916, 0.235, 20.875], [3.491, 2.035, 22.534], [7.28, 6.518, 17.712], [10.148, 3.778, 23.023], [0.522, 3.725, 18.981], [6.781, 2.269, 19.896], [8.691, 1.801, 20.387], [2.984, 1.87, 20.423], [6.014, 9.027, 22.73], [4.439, 5.742, 18.876], [1.869, 3.991, 20.514], [3.489, 9.026, 22.537], [3.527, 3.777, 24.492], [8.735, 5.527, 22.538], [2.235, 5.527, 24.122], [5.667, 3.802, 19.246], [5.458, 5.681, 15.46], [9.006, 8.961, 20.248], [2.235, 9.026, 24.121], [3.178, 8.963, 20.521], [8.778, 0.28, 24.484], [8.776, 7.278, 24.496], [7.484, 9.026, 24.118], [2.161, 7.298, 20.212], [10.152, 0.278, 23.017], [6.336, 3.776, 24.544], [3.486, 5.527, 22.536], [7.486, 2.029, 24.114], [3.526, 7.277, 24.491], [4.902, 0.278, 23.02], [6.338, 0.28, 24.544], [1.086, 3.776, 24.55], [3.116, 5.598, 20.452], [7.484, 5.526, 24.121], [9.468, 2.257, 18.602], [3.11, 2.597, 17.23], [1.089, 0.279, 24.544], [1.086, 7.28, 24.554], [6.336, 7.278, 24.546], [9.953, 7.302, 20.922], [2.136, 0.1, 20.523], [2.276, 4.424, 17.8], [4.898, 3.777, 23.018], [8.738, 9.024, 22.536], [4.456, 3.767, 20.823], [9.799, 0.737, 16.433], [0.764, 2.03, 22.73], [4.899, 7.276, 23.02], [9.936, 5.378, 18.806], [3.652, 5.499, 16.577], [6.418, 8.852, 17.696], [7.068, 0.958, 17.66], [1.149, 2.675, 16.072], [1.182, 5.948, 12.609], [4.198, 9.407, 16.592], [1.23, 0.55, 14.326], [6.903, 5.198, 19.827], [4.334, 1.774, 18.8], [0.956, 1.03, 15.919], [1.073, 4.812, 13.958], [3.323, 1.752, 13.897], [3.065, 0.745, 11.961], [7.956, 3.37, 16.835], [3.625, 7.37, 16.777], [7.736, 7.96, 17.078], [1.408, 9.753, 12.472], [5.814, 2.025, 13.265], [8.321, 1.771, 16.894], [4.565, 9.138, 19.044], [2.507, 0.567, 16.668], [3.775, 3.205, 15.443], [1.697, 3.434, 13.387], [6.104, 3.537, 15.391], [7.492, 7.596, 20.242]]}, "structure_after_r2SCAN": {"cell_angstrom": [10.5, 10.5, 30.0], "elements": "Si Si O O Si O O Si O Si Si Si O O O O Si Si O O O O Si O O O O O Si O Si O O O O O Si O Si O Si O O O O O O O O O Si O Si Si Si Si O Si O O O O O Si Si O O O O O O Si O Hf O Hf O O O O O O O O O Hf O Hf Hf O O O O O O Hf Hf O Hf Hf O O O O O O Hf Hf O Hf Hf Hf O O Hf O Hf O O Hf O Hf O O Hf Hf O Hf O O O O O O Hf O O O O Hf O Hf O O O O Ca O O O V V Ca O O O V Ca O V O O O O Ca O", "tags": "0110000100011010001011010101101001010110101110000001011100011110110101012221211111212112122112121111211222211121222122222222121122211122112211111111111111111111111111", "positions_angstrom": [[4.136, 7.156, 6.646], [6.506, 9.78, 11.703], [7.562, 2.811, 11.476], [8.192, 3.64, 8.964], [0.783, 10.255, 6.298], [3.46, 0.611, 9.33], [5.888, 6.121, 8.864], [4.47, 7.829, 12.185], [10.328, 5.417, 8.242], [1.398, 2.364, 6.791], [1.23, 7.497, 6.217], [6.209, 6.422, 14.451], [7.425, 8.664, 11.008], [1.045, 3.868, 6.367], [2.554, 2.831, 10.291], [9.166, 0.664, 9.163], [3.33, 0.616, 7.722], [4.938, 7.411, 9.261], [5.13, 7.223, 13.506], [4.761, 0.127, 7.183], [8.688, 8.322, 18.111], [7.205, 5.552, 13.479], [5.347, 4.935, 7.842], [6.291, 0.686, 10.913], [4.253, 4.158, 8.751], [7.091, 7.509, 15.323], [7.31, 9.97, 7.399], [1.409, 6.58, 10.134], [9.001, 8.194, 11.158], [4.71, 5.647, 6.526], [8.634, 3.561, 10.532], [0.608, 2.029, 8.172], [0.932, 1.259, 5.662], [1.068, 0.67, 10.337], [3.703, 7.352, 8.204], [3.309, 5.108, 11.165], [5.804, 9.42, 7.467], [5.018, 3.102, 11.057], [8.708, 5.636, 12.814], [8.168, 1.87, 7.017], [10.45, 1.533, 9.564], [9.794, 10.191, 6.894], [7.056, 10.078, 13.204], [4.959, 9.322, 11.963], [2.83, 7.656, 12.155], [0.265, 6.257, 5.773], [1.03, 7.616, 7.846], [5.348, 8.243, 6.399], [2.071, 10.156, 7.316], [5.714, 8.797, 8.971], [7.937, 3.423, 7.39], [10.032, 2.753, 10.528], [8.584, 0.428, 7.641], [2.594, 1.228, 10.535], [3.807, 3.842, 10.28], [2.205, 6.245, 11.469], [6.418, 3.913, 7.214], [10.377, 4.962, 6.68], [2.784, 7.264, 5.789], [4.812, 7.101, 10.805], [9.912, 9.408, 11.498], [8.83, 4.938, 11.338], [7.309, 1.232, 15.232], [0.256, 6.779, 9.011], [6.139, 2.118, 11.657], [9.036, 7.164, 12.441], [2.973, 2.084, 7.093], [9.478, 7.448, 9.745], [0.846, 8.879, 5.446], [9.683, 4.964, 13.944], [8.918, 4.305, 6.436], [6.268, 0.544, 14.24], [3.127, -0.03, 24.502], [9.747, 6.968, 23.039], [5.613, 1.719, 22.739], [8.472, 5.363, 20.325], [5.611, 5.218, 22.746], [4.829, 3.572, 17.403], [4.297, 7.002, 20.907], [9.336, 3.394, 20.808], [1.987, 5.404, 15.257], [1.487, 1.801, 18.781], [0.362, 8.716, 22.746], [4.321, 0.088, 20.934], [0.359, 5.219, 22.752], [5.535, 0.097, 19.278], [7.168, 10.112, 20.208], [1.834, 1.719, 24.131], [5.264, 7.06, 19.042], [8.375, 3.467, 24.507], [8.336, 1.724, 22.543], [4.896, 0.048, 14.907], [9.525, -0.081, 20.899], [3.089, 1.726, 22.547], [6.813, 6.393, 17.697], [9.746, 3.468, 23.036], [0.224, 3.423, 18.984], [6.421, 1.949, 20.022], [8.341, 1.489, 20.423], [2.666, 1.573, 20.437], [5.612, 8.717, 22.743], [4.122, 5.34, 18.979], [1.531, 3.69, 20.512], [3.087, 8.716, 22.55], [3.125, 3.468, 24.505], [8.333, 5.217, 22.55], [1.833, 5.217, 24.135], [5.345, 3.489, 19.328], [5.315, 5.383, 15.296], [8.551, 8.621, 20.288], [1.833, 8.717, 24.134], [2.8, 8.689, 20.528], [8.376, -0.029, 24.497], [8.374, 6.968, 24.509], [7.082, 8.717, 24.131], [1.809, 7.008, 20.168], [9.75, -0.031, 23.03], [5.934, 3.467, 24.556], [3.084, 5.217, 22.549], [7.084, 1.719, 24.127], [3.124, 6.967, 24.504], [4.5, -0.031, 23.032], [5.936, -0.03, 24.557], [0.684, 3.467, 24.563], [2.759, 5.314, 20.495], [7.082, 5.217, 24.134], [9.18, 1.94, 18.623], [2.851, 2.312, 17.239], [0.687, -0.031, 24.557], [0.684, 6.97, 24.566], [5.934, 6.969, 24.559], [9.555, 7.001, 20.939], [1.77, -0.168, 20.544], [2.071, 4.138, 17.773], [4.496, 3.468, 23.031], [8.336, 8.714, 22.548], [4.099, 3.452, 20.887], [9.615, 0.415, 16.44], [0.362, 1.72, 22.743], [4.497, 6.966, 23.033], [9.651, 5.067, 18.795], [3.596, 5.157, 16.644], [6.128, 8.88, 17.667], [6.798, 0.94, 17.723], [0.913, 2.383, 16.077], [1.206, 5.824, 12.629], [4.019, 9.133, 16.498], [1.05, 0.336, 14.278], [6.697, 4.756, 19.785], [4.046, 1.555, 18.812], [0.738, 0.744, 15.889], [0.99, 4.77, 14.014], [3.15, 1.595, 13.944], [2.994, 0.705, 11.961], [7.982, 3.15, 16.688], [4.043, 7.014, 17.104], [7.376, 7.83, 17.114], [1.267, 9.702, 12.344], [5.761, 1.878, 13.252], [8.175, 1.55, 16.958], [4.168, 8.908, 19.016], [2.324, 0.291, 16.618], [3.561, 3.047, 15.497], [1.515, 3.334, 13.512], [5.999, 3.26, 15.454], [7.043, 7.306, 20.125]]}, "run_times": ["melt and quench of 2 cells with the learned potential PET-MAD, 64 runs (166 atoms): 2,355 to 5,177 s each on 4 vCPUs (AMD EPYC, Intel Xeon).", "r²SCAN relaxation, 128 runs (166 atoms): 123 to 894 s each on 16 vCPUs (AMD EPYC, Intel Xeon).", "HSE06 single point, 4 runs (166 atoms): 862 to 1,132 s each on 16 vCPUs (Intel Xeon)."]}